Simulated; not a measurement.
{"formula": "VMn2As", "space_group": "Fm-3m", "property": "optical response and colour of a metal", "method": {"name": "r²SCAN", "program": "dft", "known_error": "In our tests on 21 metals, its reflectance near 633 nm missed the measured one by 4 percentage points in the median, but by 19 to 28 in copper, TiN and AuAl₂, and in an earlier test by 38 in VN."}, "notes": ["The spectrum is that of independent particles, without local fields or spin–orbit coupling. The free electrons' damping isn't calculated, but taken as 0.1 eV. The transitions between bands are smeared by 0.1 eV, and their lifetimes, which would smooth peaks and dips, are left out.", "A reflectance is a flat surface's at normal incidence, and the colour is that of its mirror reflection in daylight. They and ε are means over polarisations. The film is free-standing and has that mean ε, and the sunlight is AM1.5G. The sphere is far smaller than the wavelength, and a value for a range is a mean over photon energy.", "These are the figures of the magnetic order that is given, and can change much with that order. The plasma energy and colour can be far off if the moments are false.", "The lowest plasmon is taken as the first energy at which ε₁ rises through zero with an ε₂ under 2, or under 5 if that zero is sharp. The strongest peak of energy loss can lie far higher. Over 8 eV ε₁ often grazes zero, so the plasmon can be many eV wide, and another zero could have counted. Its energy hasn't been tested against measurement.", "The remaining notes are on the crystal's structure and ground state.", "r²SCAN can give a metal moments that are too large, or that the real one lacks, and can choose the wrong order.", "r²SCAN's large moments on Mn made several metals' volumes over 5% too large in our tests."], "structure": {"cell": {"a": 6.112}, "sites": [["V", "4a", 0, 0, 0], ["Mn", "8c", 0.25, 0.25, 0.25], ["As", "4b", 0.5, 0.5, 0.5]], "relaxed_in": "r²SCAN", "starting_structure": "a calculated one from the Alexandria database"}, "values": {"unscreened_plasma_energy_of_free_electrons_eV": 3.7, "lowest_plasmon_eV": 19.12, "interband_onset_eV": null, "reflectance_percent": {"450 nm": 57, "550 nm": 58, "633 nm": 60, "650 nm": 60}, "permittivity_at_633_nm": {"ε1": 0.02, "ε2": 31}, "interband_ε2": {"0.5 eV": 31, "0.75 eV": 34, "1 eV": 36, "1.25 eV": 36, "1.5 eV": 31, "2 eV": 30, "3 eV": 15, "5 eV": 12}, "colour_CIELAB": {"L*": 81, "a*": 3, "b*": 2, "C*": 4}, "sunlight_absorbed_by_an_opaque_piece_percent": 41, "daylight_through_a_10_nm_film_percent": 19, "absorption_of_a_small_sphere_in_water_um2_per_um3": {"400 to 700 nm": 13, "700 to 1350 nm": 3.9}, "mean_interband_ε2_from_800_to_2500_nm": 34}, "ground_state": {"method": "r²SCAN", "program": "dft", "energy_above_hull_meV_per_atom": 273, "magnetic_order": "ferrimagnetic"}, "notes_on_the_results": {"notes": ["The mean ε₁ first rises through zero at 0.62 eV, but with an ε₂ of 36 that is too damped to count as a plasmon. The lowest zero that is sharp, or has little loss, is the plasmon at 19.12 eV.", "Up to 8 eV, the mean ε₂ of the transitions between bands has a local peak of 12 at 4.9 eV. It is already over 1 at 0.3 eV, the lowest energy that is looked at, so no onset is given. A clear window, in which it stays under 1 just above the plasmon, is looked for only where the plasmon lies under 5 eV.", "The absorption of a small sphere of it in water has no strong, clear peak between 0.5 and 5 eV, but rises to 43 μm² per μm³ by 5 eV. The sphere's plasmon needs ε₁ near −3.5 and a small ε₂."]}, "run_times": {"this_property": ["r²SCAN single point with independent-particle optics (4 atoms, 16×16×16 k-mesh, 66 bands, k·p interpolation between the k-points, spin-polarised): 2.1 min on 4 vCPUs (Intel Xeon)."]}}